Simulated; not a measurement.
{"formula": "C10H15NO3", "space_group": "P2_1", "property": "orbital make-up of the electronic states", "method": {"name": "r²SCAN+rVV10, with Löwdin's projections of the states", "program": "our DFT code", "known_error": "In our tests on 61 crystals, our DFT code and VASP agreed within 0.05 eV on a centre and 1 point on a share nine times in ten, but another choice of orbitals often changes a share by 10 to 60% of itself, and typically moves a centre by 0.1 eV, or by 0.3 for an early metal's d and 0.7 for a metal's p."}, "notes": ["Our DFT code projects the states on free atoms' orbitals, made orthogonal by Löwdin's method, and our own script averages over energy, so counts and shares are approximate.", "A shell's centre is the mean energy of the middle 80% of its filled states, over all its element's atoms, and its marks are the means around their 10% and 90% points. Its count includes its share of the bonds, so a formally empty shell has one too.", "What a shell has below the lowest energy that is counted, as in the 2s bands of N, O and F, is left out, so its count can be short.", "Energies are from the valence-band top, and states are counted down to −12 eV. A shell may have gaps between its marks, so its centre is a mean and needn't be a level. Weight in a distant band can pull a mark far out, and the centre too.", "The shares of the highest filled and the lowest empty state are means over any states that are degenerate with them. Those within 0.3 eV can differ, since a flatter band nearby can outweigh that state.", "The rest of the states lies in shells that aren't named, such as most elements' outer s, or in no orbital, as between the atoms.", "The remaining notes are on the crystal's structure and ground state.", "In a crystal of molecules, the gap in r²SCAN+rVV10 was typically 35 to 45% narrower than by G₀W₀ in our tests."], "structure": {"cell": {"a": 5.176, "b": 10.088, "c": 8.447, "beta": 96.32}, "sites": [["C", "2a", 0.0077, 0.0004, 0.0621], ["C", "2a", 0.0536, 0.1686, 0.2796], ["C", "2a", 0.0613, 0.9187, 0.3406], ["C", "2a", 0.0814, -0.0032, 0.8908], ["C", "2a", 0.1218, 0.0595, 0.4028], ["C", "2a", 0.1364, 0.8931, 0.1728], ["C", "2a", 0.2922, 0.1784, 0.0401], ["C", "2a", 0.3013, 0.0984, 0.8892], ["C", "2a", 0.4087, 0.0468, 0.4682], ["C", "2a", 0.4268, 0.9034, 0.5275], ["H", "2a", 0.0058, 0.0775, 0.5017], ["H", "2a", 0.0858, 0.5253, 0.1927], ["H", "2a", 0.0611, 0.7956, 0.1331], ["H", "2a", 0.1461, 0.3959, 0.6631], ["H", "2a", 0.1539, 0.6916, 0.7265], ["H", "2a", 0.1411, 0.8979, 0.8587], ["H", "2a", 0.1614, 0.2593, 0.3107], ["H", "2a", 0.2024, 0.4971, 0.9328], ["H", "2a", 0.2809, 0.1647, 0.7864], ["H", "2a", 0.4005, 0.3532, 0.5068], ["H", "2a", 0.4281, 0.8953, 0.6567], ["H", "2a", 0.4545, 0.8484, 0.0772], ["H", "2a", 0.4678, 0.1184, 0.5621], ["H", "2a", 0.4925, 0.0519, 0.8925], ["H", "2a", 0.4696, 0.5618, 0.6278], ["O", "2a", 0.1988, 0.8345, 0.4556], ["O", "2a", 0.4096, 0.8954, 0.173], ["O", "2a", 0.4279, 0.2768, 0.0801], ["N", "2a", 0.1085, 0.1277, 0.1224]], "relaxed_in": "r²SCAN+rVV10", "starting_structure": "a measured one from the Crystallography Open Database"}, "values": {"filled_shells": {"C 2p": {"electrons_per_atom": 2.7, "centre_eV": -4.97, "lower_mark_eV": -8.8, "upper_mark_eV": -2.0}, "H 1s": {"electrons_per_atom": 0.7, "centre_eV": -5.13, "lower_mark_eV": -9.5, "upper_mark_eV": -1.8}, "O 2p": {"electrons_per_atom": 4.6, "centre_eV": -3.28, "lower_mark_eV": -7.6, "upper_mark_eV": -0.4}, "N 2p": {"electrons_per_atom": 3.2, "centre_eV": -4.78, "lower_mark_eV": -10.0, "upper_mark_eV": -0.5}}, "shares_within_0.3_eV_of_the_valence_band_top_percent": {"O 2p": 55, "C 2p": 23, "H 1s": 12, "N 2p": 7, "the rest": 3}, "shares_within_0.3_eV_of_the_conduction_band_bottom_percent": {"C 2p": 47, "O 2p": 16, "H 1s": 15, "N 2p": 13, "the rest": 9}, "shares_of_the_highest_filled_state_percent": {"O 2p": 53, "C 2p": 22, "H 1s": 11, "N 2p": 11, "the rest": 3}, "shares_of_the_lowest_empty_state_percent": {"C 2p": 48, "H 1s": 16, "O 2p": 15, "N 2p": 11, "the rest": 10}}, "ground_state": {"method": "r²SCAN+rVV10", "program": "our DFT code", "energy_above_hull_meV_per_atom": 149, "magnetic_order": "none"}, "notes_on_the_results": {"notes": ["The remaining notes are on the crystal's structure and ground state.", "Its volume ends 6% smaller than in the measured structure from which it began. The calculation leaves out thermal and zero-point expansion."]}, "run_times": {"this_property": ["Our DFT code, r²SCAN+rVV10 single point with density of states (58 atoms, 45 k-points, 462-point k-mesh for the density of states): 2.6 min on 16 vCPUs (AMD EPYC)."]}}